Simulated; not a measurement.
{"formula": "BaCuScTe2Se", "space_group": "Cmcm", "property": "refractive index and optical absorption", "method": {"name": "r²SCAN+rVV10 by independent particles, moved to HSE06's gap, without excitons, local fields, phonons or spin–orbit coupling", "program": "dft", "known_error": "In our tests on 54 crystals with direct gaps over 1.2 eV, it missed the refractive index measured below the gap by 3% on average, while Abbe numbers were about a quarter too high, and absorption near the edge was often only half the measured."}, "notes": ["If p, d or f levels of Te form a band edge, spin–orbit coupling mixes them, which can brighten a weak or forbidden transition, though not one that parity forbids, and can shrink the spread between polarisations.", "The onsets share the error of HSE06's gap. In our tests on 80 compounds of Cu or Ag, HSE06 missed the measured gap by 0.35 eV on average, and was usually too narrow.", "The remaining notes are on the crystal's structure and ground state.", "r²SCAN+rVV10 puts Cu's and Ag's filled d levels too high, so such a compound's gap is typically 0.6 to 1.1 eV too narrow, and can close.", "With spin–orbit coupling a gap in r²SCAN+rVV10 is usually too narrow, so it needn't be nearer the real one than the gap without."], "caution": "Some of these results are doubtful; see the notes after them.", "values": {"refractive_index_at_long_wavelengths": 2.92, "electronic_permittivity": 8.52, "refractive_index_at_589_nm": 3.38, "refractive_index_at_589_nm_by_polarisation": {"along a": 3.38, "along b": 3.31, "along c": 3.46}, "birefringence_at_long_wavelengths": 0.139, "birefringence_at_589_nm": 0.156, "abbe_number": null, "onset_of_direct_absorption_at_1_per_μm_eV": 1.53, "onset_above_band_gap_eV": 0.52, "onset_of_direct_absorption_at_10_per_μm_eV": 2.49, "direct_absorption_at_589_nm_per_μm": 4.6, "efficiency_of_an_ideal_solar_cell_0.5_μm_thick_by_direct_absorption_percent": 17.6}, "structure": {"cell": {"a": 4.225, "b": 14.522, "c": 10.556}, "sites": [["Ba", "4c", 0, 0.2656, 0.25], ["Cu", "4c", 0, 0.5277, 0.25], ["Sc", "4a", 0, 0, 0], ["Te", "8f", 0, 0.3652, 0.5535], ["Se", "4c", 0, 0.9393, 0.25]], "relaxed_in": "r²SCAN+rVV10", "starting_structure": "a calculated one from the Open Quantum Materials Database"}, "ground_state": {"method": "r²SCAN+rVV10", "program": "dft", "energy_above_hull_meV_per_atom": 4, "magnetic_order": "none"}, "notes_on_the_results": {"notes": ["Every transition is moved up by 0.61 eV, which makes the least direct gap 1.51 eV, as in HSE06. The band gap in HSE06 is 1.01 eV, and without phonons nothing is absorbed between the two.", "The transition across r²SCAN+rVV10's least direct gap, at Γ, is weak: its Kane energy 2|p|²/m is 0.31 eV, as a mean over polarisations (0.93 along a, 0.00 along b and 0.00 along c). The first transition at that point whose mean Kane energy is 1 eV or more lies 0.94 eV higher.", "Some polarisation reaches 1 per μm at 1.51 eV, and at 2.18 eV all of them do, a spread of 0.67 eV. By axis, it is first reached at 1.51 eV along a, 1.71 eV along b and 2.18 eV along c.", "Up to 9 eV, the mean ε₂, smoothed, has peaks of 11 at 3.1 eV and 9.5 at 5.4 eV.", "Light of 589 nm lies above the direct gap, so the index there is the real part of a complex one, which we haven't tested and which can change fast with the wavelength. The mean index rises by 0.4765 from 656 to 486 nm, for an Abbe number of 5.0, which doesn't count, since the crystal absorbs at or near those wavelengths.", "Sunlight (AM1.5G) offers 47.5 mA/cm² above the band gap of 1.01 eV, of which a film 500 nm thick on a mirror, with no reflection at its front, absorbs 27.1 by direct transitions. With only the radiative loss of a perfect absorber with that gap, a film's efficiency would be 17.6%. With so indirect a gap a real film also absorbs with a phonon's help, as silicon does, and could be far more efficient.", "Spin–orbit coupling, which is left out, narrows the least direct gap by 0.20 eV, and may move the onsets by as much. The absorption at 589 nm could then be much stronger."]}, "run_times": {"this_property": ["HSE06 single point with band energies (12 atoms, 81 k-points, bands at 3 k-points): 61 s on 16 vCPUs (AMD EPYC).", "HSE06 single point (12 atoms, 81 k-points): 2.9 min on 16 vCPUs (AMD EPYC).", "r²SCAN+rVV10 single point with independent-particle optics, 2 runs (12 atoms, 120 k-points): 44 s (1 k-point for the optics, 39 empty bands) and 13 min (79 empty bands) on 4 vCPUs (AMD EPYC).", "Together these used 1.9 vCPU-hours."]}}